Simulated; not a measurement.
{"formula": "Co4NiAl5", "space_group": "P4/mmm", "property": "magnetic ground state among collinear orders", "method": {"name": "r²SCAN", "program": "dft", "known_error": "On metals of V to Ni other than oxides and halides in our tests, it told rightly whether a magnet has a net moment or is an antiferromagnet in 82 of 96, made strong magnets' net moments 14% too large on average, and gave moments to 13 of 22 that have no magnetic order. Its competing phases and elements may have used any of our builds. Put on one zero, their energies agreed within 0.13 meV per atom in nine of ten, but about one magnetic run in fifty ended in another state."}, "notes": ["The moments are spins alone, and a site's is that within a sphere whose radius is about 0.4 of its atom's shortest bond.", "A label such as Co1 counts that element's sites, in the structure's order.", "r²SCAN puts the magnetic metals Cr, Fe and Co too low in energy beside many of their compounds, so one that has been made can seem unstable, most of all where that element is among its competing phases.", "Plain r²SCAN's moments in the antiferromagnetic metals that we tested were about right where the measured ones are large, but 1 to 2 μB too high where those are about 2 μB or less. Plain r²SCAN also gives moments, small or large, to many metals that have no magnetic order."], "caution": "Some of these results are doubtful; see the notes after them.", "values": {"magnetic_order": "antiferromagnetic", "kind_of_order_is_decided_in_this_method": true, "net_moment_μB_per_formula_unit": 0.0, "site_moments_μB": {"Co1": [0.72, -0.72], "Co2": [0.55, -0.55], "Ni": [0.13, -0.13]}, "list_of_orders": [{"order": "the ground state's order (spins opposed in 2/5 of the Co2–Co2 pairs at 2.83 Å and none of the Co1–Co1 pairs at 5.72 Å)", "energy_meV_per_magnetic_atom": -6.3}, {"order": "spins opposed in 3/5 of the Co2–Co2 pairs at 2.83 Å and none of the Co1–Co1 pairs at 5.72 Å", "energy_meV_per_magnetic_atom": -1.0}, {"order": "spins opposed in 1/5 of the Co2–Co2 pairs at 2.83 Å and none of the Co1–Co1 pairs at 5.72 Å (0.3 to 0.7 μB on Co)", "energy_meV_per_magnetic_atom": -0.5}, {"order": "parallel spins (0.6 μB on only half of the Co)", "energy_meV_per_magnetic_atom": 0}, {"order": "spins opposed in all of the Co2–Co2 pairs at 2.83 Å and none of the Co1–Co1 pairs at 5.72 Å (0.3 to 0.6 μB on Co)", "energy_meV_per_magnetic_atom": 26}]}, "structure": {"cell": {"a": 2.841, "c": 14.212}, "sites": [["Co", "2g", 0, 0, 0.1998], ["Co", "2g", 0, 0, 0.4002], ["Ni", "1a", 0, 0, 0], ["Al", "1d", 0.5, 0.5, 0.5], ["Al", "2h", 0.5, 0.5, 0.1021], ["Al", "2h", 0.5, 0.5, 0.3009]], "relaxed_in": "r²SCAN", "starting_structure": "a calculated one from the Alexandria database"}, "ground_state": {"method": "r²SCAN", "program": "dft", "energy_above_hull_meV_per_atom": 4}, "notes_on_the_results": {"notes": ["By their coarse meshes of k-points, the list's energies can be several meV off.", "Spins are opposed in 2/5 of the Co2–Co2 pairs at 2.84 Å and in half of the Co1–Co1 pairs at 2.84 Å. The spins form alternating (100) layers, 2.8 Å apart.", "This is the lowest state found from 14 collinear starts. The list's distances and energies, per Co, are from rougher runs with fewer k-points, on the structure relaxed from parallel spins. With the two compared states relaxed and with the full k-points, this state lies 13.1 meV per Co below parallel spins. The list leaves out further states, from +7.7 up.", "In its magnetic order, a distortion strains the crystal by up to 1.1%, which is averaged out in the structure that is given."]}}